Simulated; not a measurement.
{"series": "P on Si in 3C-SiC", "what_changes": "the dopant's concentration, and with it the shape of its ordered array", "about": "These values are gathered from the members' own records, and the series may have further members that aren't given here. A pair of members is compared in the methods that have both. The methods disagree on it if two put it in opposite orders, each by more than any stated margin, and it's otherwise too close to tell if one is within that margin. Signs are counted likewise. A percentage is null where the mean size is within the margin. Agreement between methods doesn't show that they're right.", "quantities": [{"quantity": "free electrons for each dopant, with holes negative", "methods_and_checks": ["Plane-wave PAW calculations in VASP 6.6.1 (our patched build) of ordered supercells with the undoped lattice, on r²SCAN's structures (with rVV10 in a layered host), with no spin–orbit coupling. Our own script unfolds their bands onto the host's."], "members": [{"member": "0.926% of the Si sites (4.5×10²⁰ cm⁻³)", "r²SCAN": 1.0, "TASK": 1.0, "LAK": 1.0}, {"member": "1.56% of the Si sites (7.6×10²⁰ cm⁻³)", "HSE06": 1.0, "r²SCAN": 1.0, "TASK": 1.0, "LAK": 1.0}, {"member": "3.12% of the Si sites (1.5×10²¹ cm⁻³)", "HSE06": 1.0, "r²SCAN": 1.0, "TASK": 1.0, "LAK": 1.0}, {"member": "3.7% of the Si sites (1.8×10²¹ cm⁻³)", "HSE06": 1.0, "r²SCAN": 1.0, "TASK": 1.0, "LAK": 1.0}, {"member": "6.25% of the Si sites (3.0×10²¹ cm⁻³)", "HSE06": 1.0, "r²SCAN": 1.0, "TASK": 1.0, "LAK": 1.0}], "agreement": {"margin": 0.15, "all methods": {"on_each_member's_sign": {"agree": 5, "disagree": 0}, "on_each_pair's_order": {"agree": 0, "disagree": 0, "too_close_to_tell": 10}}, "TASK against r²SCAN": {"on_each_member's_sign": {"agree": 5, "disagree": 0}, "on_each_pair's_order": {"agree": 0, "disagree": 0, "too_close_to_tell": 10}, "mean_difference": 0.0, "mean_absolute_difference_as_percent_of_the_mean_size": 0.0, "mean_absolute_difference_in_changes_between_members_as_percent_of_their_mean_size": null}, "LAK against r²SCAN": {"on_each_member's_sign": {"agree": 5, "disagree": 0}, "on_each_pair's_order": {"agree": 0, "disagree": 0, "too_close_to_tell": 10}, "mean_difference": 0.0, "mean_absolute_difference_as_percent_of_the_mean_size": 0.0, "mean_absolute_difference_in_changes_between_members_as_percent_of_their_mean_size": null}, "HSE06 against r²SCAN": {"on_each_member's_sign": {"agree": 4, "disagree": 0}, "on_each_pair's_order": {"agree": 0, "disagree": 0, "too_close_to_tell": 6}, "mean_difference": 0.0, "mean_absolute_difference_as_percent_of_the_mean_size": 0.0, "mean_absolute_difference_in_changes_between_members_as_percent_of_their_mean_size": null}}}, {"quantity": "the change in the gap between the host's band edges, at the undoped lattice, in eV", "methods_and_checks": ["Plane-wave PAW calculations in VASP 6.6.1 (our patched build) of ordered supercells with the undoped lattice, on r²SCAN's structures (with rVV10 in a layered host), with no spin–orbit coupling. Our own script unfolds their bands onto the host's. None of these functionals has the carriers' dynamical screening, which narrows a real doped crystal's gap, and only the hybrid has part of their exchange. The gap's narrowing by carriers missed our check: for Si in β-Ga₂O₃ and Zn in GaAs, HSE06 gave only about 12% of that inferred from measurements, and the meta-GGAs about 5%. For 11 isovalent dopants in tetrahedral hosts and In₂O₃, HSE06's change of gap, with the lattice free, always had the measured sign, and a median error of 0.02 eV, or 18% (15 to 34% in the meta-GGAs). It missed our check on the differences between one host's dopants. The array's shape matters. For 147 dopants in two shapes of cell, scaled to one concentration, r²SCAN's change of gap differed by a median of 0.012 eV (28% of it), and for one in ten by over 0.04 eV, or more than its own size. The edges are the host's own, at Γ and at X, and each is the mean of any states that the dopant splits, at one k-point of the cell. Its own states, a split-off one or another valley may lie further into the gap."], "members": [{"member": "0.926% of the Si sites (4.5×10²⁰ cm⁻³)", "r²SCAN": -0.011, "TASK": -0.021, "LAK": -0.023}, {"member": "1.56% of the Si sites (7.6×10²⁰ cm⁻³)", "HSE06": -0.04, "r²SCAN": -0.015, "TASK": -0.031, "LAK": -0.034}, {"member": "3.12% of the Si sites (1.5×10²¹ cm⁻³)", "HSE06": -0.043, "r²SCAN": -0.008, "TASK": -0.039, "LAK": -0.044}, {"member": "3.7% of the Si sites (1.8×10²¹ cm⁻³)", "HSE06": -0.078, "r²SCAN": -0.025, "TASK": -0.061, "LAK": -0.066}, {"member": "6.25% of the Si sites (3.0×10²¹ cm⁻³)", "HSE06": -0.077, "r²SCAN": -0.005, "TASK": -0.063, "LAK": -0.072}], "agreement": {"margin": 0.01, "all methods": {"on_each_member's_sign": {"agree": 3, "disagree": 0, "too_close_to_tell": 2}, "on_each_pair's_order": {"agree": 2, "disagree": 0, "too_close_to_tell": 8}}, "TASK against r²SCAN": {"on_each_member's_sign": {"agree": 3, "disagree": 0, "too_close_to_tell": 2}, "on_each_pair's_order": {"agree": 2, "disagree": 0, "too_close_to_tell": 8}, "mean_difference": -0.0302, "mean_absolute_difference_as_percent_of_the_mean_size": 235.9, "mean_absolute_difference_in_changes_between_members_as_percent_of_their_mean_size": null}, "LAK against r²SCAN": {"on_each_member's_sign": {"agree": 3, "disagree": 0, "too_close_to_tell": 2}, "on_each_pair's_order": {"agree": 2, "disagree": 0, "too_close_to_tell": 8}, "mean_difference": -0.035, "mean_absolute_difference_as_percent_of_the_mean_size": 273.4, "mean_absolute_difference_in_changes_between_members_as_percent_of_their_mean_size": null}, "HSE06 against r²SCAN": {"on_each_member's_sign": {"agree": 2, "disagree": 0, "too_close_to_tell": 2}, "on_each_pair's_order": {"agree": 1, "disagree": 0, "too_close_to_tell": 5}, "mean_difference": -0.0462, "mean_absolute_difference_as_percent_of_the_mean_size": 349.1, "mean_absolute_difference_in_changes_between_members_as_percent_of_their_mean_size": 237.3}}}, {"quantity": "the change in the gap once the lattice is free, in eV", "methods_and_checks": ["Plane-wave PAW calculations in VASP 6.6.1 (our patched build) of ordered supercells with the undoped lattice, on r²SCAN's structures (with rVV10 in a layered host), with no spin–orbit coupling. Our own script unfolds their bands onto the host's. None of these functionals has the carriers' dynamical screening, which narrows a real doped crystal's gap, and only the hybrid has part of their exchange. The gap's narrowing by carriers missed our check: for Si in β-Ga₂O₃ and Zn in GaAs, HSE06 gave only about 12% of that inferred from measurements, and the meta-GGAs about 5%. For 11 isovalent dopants in tetrahedral hosts and In₂O₃, HSE06's change of gap, with the lattice free, always had the measured sign, and a median error of 0.02 eV, or 18% (15 to 34% in the meta-GGAs). It missed our check on the differences between one host's dopants. The array's shape matters. For 147 dopants in two shapes of cell, scaled to one concentration, r²SCAN's change of gap differed by a median of 0.012 eV (28% of it), and for one in ten by over 0.04 eV, or more than its own size. The edges are the host's own, at Γ and at X, and each is the mean of any states that the dopant splits, at one k-point of the cell. Its own states, a split-off one or another valley may lie further into the gap. To that is added the undoped host's change of gap, in r²SCAN, under the strain that would free the doped cell."], "members": [{"member": "0.926% of the Si sites (4.5×10²⁰ cm⁻³)", "r²SCAN": -0.012, "TASK": -0.022, "LAK": -0.024}, {"member": "1.56% of the Si sites (7.6×10²⁰ cm⁻³)", "HSE06": -0.041, "r²SCAN": -0.017, "TASK": -0.032, "LAK": -0.035}, {"member": "3.12% of the Si sites (1.5×10²¹ cm⁻³)", "HSE06": -0.045, "r²SCAN": -0.011, "TASK": -0.042, "LAK": -0.046}, {"member": "3.7% of the Si sites (1.8×10²¹ cm⁻³)", "HSE06": -0.081, "r²SCAN": -0.028, "TASK": -0.064, "LAK": -0.069}, {"member": "6.25% of the Si sites (3.0×10²¹ cm⁻³)", "HSE06": -0.082, "r²SCAN": -0.01, "TASK": -0.068, "LAK": -0.077}], "agreement": {"margin": 0.01, "all methods": {"on_each_member's_sign": {"agree": 4, "disagree": 0, "too_close_to_tell": 1}, "on_each_pair's_order": {"agree": 3, "disagree": 0, "too_close_to_tell": 7}}, "TASK against r²SCAN": {"on_each_member's_sign": {"agree": 4, "disagree": 0, "too_close_to_tell": 1}, "on_each_pair's_order": {"agree": 3, "disagree": 0, "too_close_to_tell": 7}, "mean_difference": -0.03, "mean_absolute_difference_as_percent_of_the_mean_size": 192.3, "mean_absolute_difference_in_changes_between_members_as_percent_of_their_mean_size": null}, "LAK against r²SCAN": {"on_each_member's_sign": {"agree": 4, "disagree": 0, "too_close_to_tell": 1}, "on_each_pair's_order": {"agree": 3, "disagree": 0, "too_close_to_tell": 7}, "mean_difference": -0.0346, "mean_absolute_difference_as_percent_of_the_mean_size": 221.8, "mean_absolute_difference_in_changes_between_members_as_percent_of_their_mean_size": null}, "HSE06 against r²SCAN": {"on_each_member's_sign": {"agree": 3, "disagree": 0, "too_close_to_tell": 1}, "on_each_pair's_order": {"agree": 2, "disagree": 0, "too_close_to_tell": 4}, "mean_difference": -0.0458, "mean_absolute_difference_as_percent_of_the_mean_size": 277.3, "mean_absolute_difference_in_changes_between_members_as_percent_of_their_mean_size": null}}}, {"quantity": "the Fermi level's depth into the conduction band, in eV", "methods_and_checks": ["Plane-wave PAW calculations in VASP 6.6.1 (our patched build) of ordered supercells with the undoped lattice, on r²SCAN's structures (with rVV10 in a layered host), with no spin–orbit coupling. Our own script unfolds their bands onto the host's. The rise of the absorption edge, or of the Fermi level over the valence edge, missed our check: for 10 donors in oxides and GaN, HSE06's was always above the measured one, by a median of 0.24 eV, or 82%, and the meta-GGAs' by 0.23 to 0.29 eV. It had the right order in 39 of the 41 pairs of one lab's samples that differ by over 0.05 eV. Between two shapes of cell, for 120 donors and acceptors in r²SCAN, the dopant's effect on the Fermi level differed by a median of 0.006 eV (2% of its depth), and for one in ten by over 0.04 eV (9%). Its effect on the mass differed by under 4% of the mass for nine in ten."], "members": [{"member": "0.926% of the Si sites (4.5×10²⁰ cm⁻³)", "r²SCAN": 0.299, "TASK": 0.319, "LAK": 0.29}, {"member": "1.56% of the Si sites (7.6×10²⁰ cm⁻³)", "HSE06": 0.429, "r²SCAN": 0.415, "TASK": 0.444, "LAK": 0.404}, {"member": "3.12% of the Si sites (1.5×10²¹ cm⁻³)", "HSE06": 0.651, "r²SCAN": 0.626, "TASK": 0.672, "LAK": 0.611}, {"member": "3.7% of the Si sites (1.8×10²¹ cm⁻³)", "HSE06": 0.734, "r²SCAN": 0.701, "TASK": 0.753, "LAK": 0.686}, {"member": "6.25% of the Si sites (3.0×10²¹ cm⁻³)", "HSE06": 0.986, "r²SCAN": 0.931, "TASK": 1.005, "LAK": 0.916}], "agreement": {"margin": 0.03, "all methods": {"on_each_member's_sign": {"agree": 5, "disagree": 0}, "on_each_pair's_order": {"agree": 10, "disagree": 0}}, "TASK against r²SCAN": {"on_each_member's_sign": {"agree": 5, "disagree": 0}, "on_each_pair's_order": {"agree": 10, "disagree": 0}, "mean_difference": 0.0442, "mean_absolute_difference_as_percent_of_the_mean_size": 7.4, "mean_absolute_difference_in_changes_between_members_as_percent_of_their_mean_size": 8.5}, "LAK against r²SCAN": {"on_each_member's_sign": {"agree": 5, "disagree": 0}, "on_each_pair's_order": {"agree": 10, "disagree": 0}, "mean_difference": -0.013, "mean_absolute_difference_as_percent_of_the_mean_size": 2.2, "mean_absolute_difference_in_changes_between_members_as_percent_of_their_mean_size": 1.0}, "HSE06 against r²SCAN": {"on_each_member's_sign": {"agree": 4, "disagree": 0}, "on_each_pair's_order": {"agree": 6, "disagree": 0}, "mean_difference": 0.0318, "mean_absolute_difference_as_percent_of_the_mean_size": 4.8, "mean_absolute_difference_in_changes_between_members_as_percent_of_their_mean_size": 8.1}}}, {"quantity": "the electrons' optical mass, in free electron masses", "methods_and_checks": ["Plane-wave PAW calculations in VASP 6.6.1 (our patched build) of ordered supercells with the undoped lattice, on r²SCAN's structures (with rVV10 in a layered host), with no spin–orbit coupling. Our own script unfolds their bands onto the host's. The masses missed our check against measured plasma energies: for 10 pairs of host and dopant, HSE06's median error was 32%, and the meta-GGAs' 19 to 34%. In HSE06, Mo in In₂O₃ got no mass, and counts as a miss. P in Ge was within 1%, Sn in In₂O₃ about 10% too light, C in GaAs 45% too heavy, and Nb in SrTiO₃ 65% too light. Two labs' masses for Al in ZnO themselves differ by a factor of 1.8. Between two shapes of cell, for 120 donors and acceptors in r²SCAN, the dopant's effect on the Fermi level differed by a median of 0.006 eV (2% of its depth), and for one in ten by over 0.04 eV (9%). Its effect on the mass differed by under 4% of the mass for nine in ten."], "members": [{"member": "0.926% of the Si sites (4.5×10²⁰ cm⁻³)", "r²SCAN": 0.327, "TASK": 0.309, "LAK": 0.337}, {"member": "1.56% of the Si sites (7.6×10²⁰ cm⁻³)", "HSE06": 0.334, "r²SCAN": 0.345, "TASK": 0.323, "LAK": 0.353}, {"member": "3.12% of the Si sites (1.5×10²¹ cm⁻³)", "HSE06": 0.362, "r²SCAN": 0.376, "TASK": 0.351, "LAK": 0.383}, {"member": "3.7% of the Si sites (1.8×10²¹ cm⁻³)", "HSE06": 0.367, "r²SCAN": 0.384, "TASK": 0.358, "LAK": 0.39}, {"member": "6.25% of the Si sites (3.0×10²¹ cm⁻³)", "HSE06": 0.404, "r²SCAN": 0.425, "TASK": 0.394, "LAK": 0.428}], "agreement": {"margin": 0.03, "all methods": {"on_each_member's_sign": {"agree": 5, "disagree": 0}, "on_each_pair's_order": {"agree": 7, "disagree": 0, "too_close_to_tell": 3}}, "TASK against r²SCAN": {"on_each_member's_sign": {"agree": 5, "disagree": 0}, "on_each_pair's_order": {"agree": 7, "disagree": 0, "too_close_to_tell": 3}, "mean_difference": -0.0244, "mean_absolute_difference_as_percent_of_the_mean_size": 6.6, "mean_absolute_difference_in_changes_between_members_as_percent_of_their_mean_size": 12.8}, "LAK against r²SCAN": {"on_each_member's_sign": {"agree": 5, "disagree": 0}, "on_each_pair's_order": {"agree": 7, "disagree": 0, "too_close_to_tell": 3}, "mean_difference": 0.0068, "mean_absolute_difference_as_percent_of_the_mean_size": 1.8, "mean_absolute_difference_in_changes_between_members_as_percent_of_their_mean_size": 6.8}, "HSE06 against r²SCAN": {"on_each_member's_sign": {"agree": 4, "disagree": 0}, "on_each_pair's_order": {"agree": 4, "disagree": 0, "too_close_to_tell": 2}, "mean_difference": -0.0157, "mean_absolute_difference_as_percent_of_the_mean_size": 4.1, "mean_absolute_difference_in_changes_between_members_as_percent_of_their_mean_size": 13.3}}}, {"quantity": "the electrons' optical mass over that of the undoped host's rigid bands with as many, less one, in %", "methods_and_checks": ["Plane-wave PAW calculations in VASP 6.6.1 (our patched build) of ordered supercells with the undoped lattice, on r²SCAN's structures (with rVV10 in a layered host), with no spin–orbit coupling. Our own script unfolds their bands onto the host's. Between two shapes of cell, for 120 donors and acceptors in r²SCAN, the dopant's effect on the Fermi level differed by a median of 0.006 eV (2% of its depth), and for one in ten by over 0.04 eV (9%). Its effect on the mass differed by under 4% of the mass for nine in ten."], "members": [{"member": "0.926% of the Si sites (4.5×10²⁰ cm⁻³)", "r²SCAN": 0.0, "TASK": 0.0, "LAK": 0.0}, {"member": "1.56% of the Si sites (7.6×10²⁰ cm⁻³)", "HSE06": 0.0, "r²SCAN": 1.0, "TASK": 1.0, "LAK": 1.0}, {"member": "3.12% of the Si sites (1.5×10²¹ cm⁻³)", "HSE06": 0.0, "r²SCAN": 1.0, "TASK": 1.0, "LAK": 1.0}, {"member": "3.7% of the Si sites (1.8×10²¹ cm⁻³)", "HSE06": -1.0, "r²SCAN": 1.0, "TASK": 1.0, "LAK": 1.0}, {"member": "6.25% of the Si sites (3.0×10²¹ cm⁻³)", "HSE06": 0.0, "r²SCAN": 3.0, "TASK": 2.0, "LAK": 2.0}], "agreement": {"margin": 8.0, "all methods": {"on_each_member's_sign": {"agree": 0, "disagree": 0, "too_close_to_tell": 5}, "on_each_pair's_order": {"agree": 0, "disagree": 0, "too_close_to_tell": 10}}, "TASK against r²SCAN": {"on_each_member's_sign": {"agree": 0, "disagree": 0, "too_close_to_tell": 5}, "on_each_pair's_order": {"agree": 0, "disagree": 0, "too_close_to_tell": 10}, "mean_difference": -0.2, "mean_absolute_difference_as_percent_of_the_mean_size": null, "mean_absolute_difference_in_changes_between_members_as_percent_of_their_mean_size": null}, "LAK against r²SCAN": {"on_each_member's_sign": {"agree": 0, "disagree": 0, "too_close_to_tell": 5}, "on_each_pair's_order": {"agree": 0, "disagree": 0, "too_close_to_tell": 10}, "mean_difference": -0.2, "mean_absolute_difference_as_percent_of_the_mean_size": null, "mean_absolute_difference_in_changes_between_members_as_percent_of_their_mean_size": null}, "HSE06 against r²SCAN": {"on_each_member's_sign": {"agree": 0, "disagree": 0, "too_close_to_tell": 4}, "on_each_pair's_order": {"agree": 0, "disagree": 0, "too_close_to_tell": 6}, "mean_difference": -1.75, "mean_absolute_difference_as_percent_of_the_mean_size": null, "mean_absolute_difference_in_changes_between_members_as_percent_of_their_mean_size": null}}}, {"quantity": "the lattice's mean linear strain over the dopants' density, in Å³", "methods_and_checks": ["r²SCAN in VASP 6.6.1 (our patched build): the stress of an ordered supercell, relaxed at the undoped lattice, over the host's stiffness. Against measured lattices, for 17 dopants in Si, Ge, diamond, GaAs, GaSb and two oxides, the median error in the strain over the dopants' density was 0.25 Å³, or 9%, with every sign right, which passed our check. In those oxides, Nb's in SrTiO₃ was 1% too large, and Sn's in In₂O₃ 37% too small. It has no layered host."], "members": [{"member": "0.926% of the Si sites (4.5×10²⁰ cm⁻³)", "r²SCAN": -0.95}, {"member": "1.56% of the Si sites (7.6×10²⁰ cm⁻³)", "r²SCAN": -0.94}, {"member": "3.12% of the Si sites (1.5×10²¹ cm⁻³)", "r²SCAN": -0.91}, {"member": "3.7% of the Si sites (1.8×10²¹ cm⁻³)", "r²SCAN": -0.89}, {"member": "6.25% of the Si sites (3.0×10²¹ cm⁻³)", "r²SCAN": -0.86}]}]}